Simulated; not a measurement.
{"formula": "Cu2ZnSnSe4", "space_group": "I-4", "property": "core-level shift in X-ray photoemission", "of": {"line": "Zn 2p", "reference": "zinc, in space group 194"}, "method": {"name": "r²SCAN without spin–orbit coupling, with a core electron taken out of one atom in a supercell of 64 atoms, and the valence electrons relaxed (ΔSCF). Our own script subtracts the reference crystal's result", "program": "VASP 6.6.1", "known_error": "In our tests on 31 lines of mostly covalent crystals with a gap and no oxygen or halogen, it missed the measured shifts by 0.3 eV on average, usually too high, and by about 0.9 in diamond, AlN and ZnS, while in ionic oxides most shifts were about 1 eV too high."}, "notes": ["Counted from the valence band's top, as the known error's measurements of such crystals are too, a shift tells as much of that top as of the atom's charge. Counted from the Fermi level, as most spectra are, the line would lie higher by up to that top's real distance from the conduction band. The top is r²SCAN's, whose error differs between kinds of state, so a small shift between two crystals with unlike tops may be the functional's.", "A positive shift is a higher binding energy than the reference's. The initial-state part is from the level's depth in the ground state, and the screening part is positive where the hole is screened less well than in the reference. Satellites, vibrations and surfaces are left out.", "The level's depth is from the crystal's own cell, and the screening part from two runs of the supercell with the same settings, with the hole and without. There the hole's atom is a species of its own, and the others may have softer PAW files.", "The reference was calculated at its measured structure.", "The remaining notes are on the crystal's structure and ground state.", "r²SCAN puts Cu's and Ag's filled d levels too high, so such a compound's gap is typically 0.6 to 1.1 eV too narrow, and can close."], "caution": "Some of these results are doubtful; see the notes after them.", "values": {"binding_energy_from_the_valence_band_top_eV": 1021.8, "binding_energy_shift_eV": 0.0, "initial_state_part_eV": -0.72, "screening_part_eV": 0.73, "counted_from": "the valence band's top", "reference_counted_from": "the Fermi level"}, "structure": {"cell": {"a": 5.699, "c": 11.383}, "sites": [["Cu", "2a", 0, 0, 0], ["Cu", "2c", 0, 0.5, 0.25], ["Zn", "2b", 0, 0, 0.5], ["Sn", "2d", 0, 0.5, 0.75], ["Se", "8g", 0.2332, 0.2591, 0.1201]], "relaxed_in": "r²SCAN", "starting_structure": "a calculated one from the Materials Project"}, "ground_state": {"method": "r²SCAN", "program": "our DFT code", "energy_above_hull_meV_per_atom": 6, "magnetic_order": "none"}, "notes_on_the_results": {"notes": ["The permittivity couldn't be calculated, so the supercell is left charged, with no correction for that. The energies may be too low by 0.1 to 0.3 eV."]}, "run_times": {"this_property": ["VASP, r²SCAN ground state with its core levels, 2 runs: 24 s (2 atoms, 8,750 k-points) and 97 s (8 atoms, 432 k-points) on 16 vCPUs.", "VASP, r²SCAN ΔSCF core-level binding energy from a ground state and a core-hole run, 2 runs: 4.3 min (36 atoms, 4×4×4 k-mesh) and 7.2 min (64 atoms, 9 k-points) on 16 vCPUs (AMD EPYC).", "Together these used 3.6 vCPU-hours.", "Its runs, timed or not, include those on its reference."]}}